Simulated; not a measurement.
{"material": "Pmn2₁ TaIrTe₄(001) on P6₃/mmc Ta₄AlC₃(0001)", "family": "joints between two conductors", "design": {"substrate": "Ta4AlC3", "film": "TaIrTe4", "fit": 1}, "method": "One abrupt interface between two stoichiometric slabs in vacuum, at 0 K, with the film strained to the substrate. Indices are on the axes of each space group's standard setting. Each crystal was relaxed beforehand in r²SCAN+rVV10 in VASP. The learned potential PET-MAD ranked its faces and endings, and with D3 chose the arrangement, and but for magnetic metals and some other magnets set the film's thinning and inner displacements and each slab's far face, which DFT holds as they are. r²SCAN+rVV10 in our DFT code (PAW, 480 eV, dipole correction) relaxed up to 6 Å on each side of the interface, and the same atoms of each slab alone, for up to three pairs of endings. The values are those of the pair with the highest work of separation less the cost of its two cuts, which is the potential's less what the bare slabs gain in DFT.", "check_against_measurements": {"summary": "The works were compared with published values for 30 pairs. The 6 pairs of solid elements, whose values rest on estimated surface energies, were 0.27 J/m² off (root mean square), but the 24 of a metal on a carbide, nitride or boride, mostly measured as liquid drops and then raised by 28% (the median by which the solid metals' calculated surface energies exceed their liquids' measured surface tensions), were 1.3 J/m² too high on average, and their differences hardly beat predicting none (1.15 against 1.26 J/m²). The work functions of 41 faces, nearly all of elements, were 0.31 eV off, and 0.11 eV too low on average. Works between other compounds, and the distance, are unchecked. About a fifth of the library was added after this comparison: most of its magnets, ordered alloys and semimetals, every crystal of over 24 atoms, and those with Pr, Nd or a noble gas.", "properties": {"work of separation": {"bar": "missed, with an error in a change of 1.18 J/m², against a bar of 0.45 and 1.44 for predicting no change", "least_change_taken_as_resolved": "1.45 J/m²"}, "contact potential": {"bar": "missed, with an error in a change of 0.41 eV, against a bar of 0.30 and 0.82 for predicting no change", "least_change_taken_as_resolved": "0.45 eV"}}}, "warnings": ["Nothing tests how far the two crystals would react in time, or whether this interface could be grown. Other faces, endings or oxygen contents can give very different values."], "caution": "Some of these results are doubtful; see the notes after them.", "substrate": {"formula": "Ta4AlC3", "space_group": "P6_3/mmc", "lattice_lengths_A": [3.118, 3.118, 24.13], "face": "(0001)", "cells_in_the_ending": 1, "outer_planes_before_relaxing": "Ta, C at 1.2 Å, Ta at 2.5 Å", "on_the_relaxed_bare_face": "each element's outermost atom lies at a depth of 0.0 Å for Ta, 1.2 Å for C and 9.8 Å for Al", "bare_work_function_eV": 4.93}, "film": {"formula": "TaIrTe4", "space_group": "Pmn2_1", "lattice_lengths_A": [3.817, 12.539, 13.399], "face": "(001)", "cells_in_the_ending": 1, "outer_planes_before_relaxing": "Te₂, Te₂ at 0.6 Å, Ta₂Ir₂ at 2.0 Å", "on_the_relaxed_bare_face": "each element's outermost atom lies at a depth of 0.0 Å for Te, 1.9 Å for Ta and 2.0 Å for Ir", "note": "The lattice lengths are the unstrained crystal's, and the bare levels the strained film's.", "bare_work_function_eV": 4.31}, "fit": "3 cells of TaIrTe₄(001) on 16 of Ta₄AlC₃(0001), with [100] along [7-5-20], in 134.8 Å² and 200 atoms; the film is strained by −1.4% and −4.9% in the plane and +3.7% along its normal", "values": {"work_of_separation_J_per_m2": 1.64, "shortest_distance_across_A": 2.67, "contact_potential_eV": -0.62}, "standard_errors": {}, "definitions": {"work_of_separation_J_per_m2": "The energy to part the interface into two relaxed slabs, with the film still strained.", "shortest_distance_across_A": "The shortest distance between an atom of the substrate and one of the film.", "contact_potential_eV": "The film's work function less the substrate's, on the bare faces that join."}, "search": ["the learned potential PET-MAD, with D3's dispersion, relaxed 32 placings of 2 pairs of endings, and has a work of separation of 1.95 J/m² for this one", "Ta₄AlC₃ ends, before relaxing and in one cell of its face, in Ta, C at 1.2 Å, Ta at 2.5 Å", "TaIrTe₄ ends, before relaxing and in one cell of its face, in Te₂, Te₂ at 0.6 Å, Ta₂Ir₂ at 2.0 Å"], "other_endings": ["in the same DFT with Ta₄AlC₃ ending in Al, Ta at 2.2 Å, which ranks 0.60 J/m² behind: contact potential −0.12 eV and work of separation 1.07 J/m², with a bare work function of 4.42 eV for Ta₄AlC₃ and Te–Al nearest across (its joined cell's furthest atom, of Te, moved 0.55 Å)"], "bonding": "shortest distance across 2.67 Å (Te–Ta, the film's atom first); contacts within 1.17 times their covalent radii and 0.7 Å of both atoms' shortest: Te–Ta 15.6 per nm² at 2.67–3.42 Å", "structure": {"cell_A": [[-3.118, 10.803, 0.0], [-12.474, 0.0, 0.0], [0.0, 0.0, 36.0]], "symbols": "Al Ta C Ta C Ta C Ta Al Ta C Ta C Ta C Ta Al Ta C Ta C Ta C Ta Al Ta C Ta C Ta C Ta Al Ta C Ta C Ta C Ta Al Ta C Ta C Ta C Ta Al Ta C Ta C Ta C Ta Al Ta C Ta C Ta C Ta Al Ta C Ta C Ta C Ta Al Ta C Ta C Ta C Ta Al Ta C Ta C Ta C Ta Al Ta C Ta C Ta C Ta Al Ta C Ta C Ta C Ta Al Ta C Ta C Ta C Ta Al Ta C Ta C Ta C Ta Al Ta C Ta C Ta C Ta Te Te Te Te Ta Ir Ir Ta Te Te Te Te Te Te Te Te Ta Ir Ir Ta Te Te Te Te Te Te Te Te Ta Ir Ir Ta Te Te Te Te Te Te Te Te Ta Ir Ir Ta Te Te Te Te Te Te Te Te Ta Ir Ir Ta Te Te Te Te Te Te Te Te Ta Ir Ir Ta Te Te Te Te", "substrate_atoms": 128, "positions_from_the_learned_potential_A": [[-7.8, 0.9, 6.51], [-9.36, 0.0, 8.7], [-9.36, 1.8, 9.89], [-7.8, 0.9, 11.18], [-12.48, 10.8, 12.51], [-9.35, 1.81, 13.82], [-7.77, 0.91, 15.13], [-9.36, 0.0, 16.21], [-9.35, 3.6, 6.51], [-10.92, 2.7, 8.7], [-10.92, 4.5, 9.89], [-9.36, 3.6, 11.18], [-10.91, 2.7, 12.5], [-10.9, 4.5, 13.83], [-9.34, 3.61, 15.13], [-10.92, 2.72, 16.24], [-10.91, 6.3, 6.51], [-12.48, 5.41, 8.7], [-12.48, 7.2, 9.89], [-10.92, 6.3, 11.18], [-12.47, 5.4, 12.5], [-12.48, 7.21, 13.83], [-10.9, 6.3, 15.14], [-12.47, 5.38, 16.24], [-12.47, 9.0, 6.51], [-14.04, 8.11, 8.7], [-14.04, 9.9, 9.89], [-12.47, 9.0, 11.18], [-14.04, 8.09, 12.5], [-14.05, 9.88, 13.83], [-12.47, 8.98, 15.13], [-14.06, 8.09, 16.32], [-4.68, 0.9, 6.51], [-6.24, 0.0, 8.7], [-6.24, 1.8, 9.89], [-4.68, 0.9, 11.18], [-9.36, 10.8, 12.49], [-6.25, 1.79, 13.83], [-4.68, 0.89, 15.09], [-9.35, 10.8, 16.37], [-6.24, 3.6, 6.51], [-7.8, 2.7, 8.7], [-7.8, 4.5, 9.89], [-6.24, 3.6, 11.18], [-7.8, 2.7, 12.49], [-7.82, 4.49, 13.82], [-6.27, 3.58, 15.08], [-7.82, 2.67, 16.34], [-7.8, 6.3, 6.51], [-9.36, 5.41, 8.7], [-9.36, 7.2, 9.89], [-7.8, 6.3, 11.18], [-9.36, 5.41, 12.5], [-9.38, 7.21, 13.83], [-7.82, 6.31, 15.08], [-9.31, 5.42, 16.33], [-9.35, 9.0, 6.51], [-10.92, 8.11, 8.7], [-10.92, 9.9, 9.89], [-9.36, 9.0, 11.18], [-10.93, 8.11, 12.5], [-10.91, 9.91, 13.83], [-9.34, 9.03, 15.11], [-10.87, 8.12, 16.28], [-1.56, 0.9, 6.51], [-3.12, 0.0, 8.7], [-3.12, 1.8, 9.89], [-1.56, 0.9, 11.18], [-6.23, 10.8, 12.5], [-3.1, 1.81, 13.81], [-1.57, 0.92, 15.12], [-6.24, 10.8, 16.25], [-3.12, 3.6, 6.51], [-4.68, 2.7, 8.7], [-4.68, 4.5, 9.89], [-3.12, 3.6, 11.18], [-4.68, 2.7, 12.5], [-4.66, 4.52, 13.82], [-3.1, 3.61, 15.1], [-4.69, 2.71, 16.2], [-4.68, 6.3, 6.51], [-6.24, 5.41, 8.7], [-6.24, 7.2, 9.89], [-4.68, 6.3, 11.18], [-6.24, 5.4, 12.5], [-6.23, 7.2, 13.82], [-4.67, 6.31, 15.14], [-6.25, 5.37, 16.21], [-6.24, 9.0, 6.51], [-7.8, 8.11, 8.7], [-7.8, 9.9, 9.89], [-6.24, 9.0, 11.18], [-7.8, 8.1, 12.5], [-7.81, 9.91, 13.82], [-6.24, 9.0, 15.08], [-7.78, 8.09, 16.24], [-10.91, 0.9, 6.51], [-0.0, 0.0, 8.7], [-12.48, 1.8, 9.89], [-10.92, 0.9, 11.18], [-15.59, 10.79, 12.49], [-12.48, 1.77, 13.83], [-10.93, 0.89, 15.1], [-0.04, 0.03, 16.32], [-12.47, 3.6, 6.51], [-1.56, 2.7, 8.7], [-1.56, 4.5, 9.89], [-12.47, 3.6, 11.18], [-1.56, 2.71, 12.5], [-1.57, 4.53, 13.83], [-12.49, 3.58, 15.08], [-1.56, 2.74, 16.28], [-14.03, 6.3, 6.51], [-3.12, 5.41, 8.7], [-3.12, 7.2, 9.89], [-14.03, 6.3, 11.18], [-3.12, 5.41, 12.5], [-3.11, 7.21, 13.86], [-14.05, 6.3, 15.16], [-3.13, 5.36, 16.34], [-3.12, 9.0, 6.51], [-4.68, 8.11, 8.7], [-4.68, 9.9, 9.89], [-3.12, 9.0, 11.18], [-4.67, 8.1, 12.5], [-4.66, 9.89, 13.84], [-3.13, 9.01, 15.16], [-4.69, 8.1, 16.32], [-7.61, 0.28, 29.49], [-4.12, 9.23, 29.47], [-11.03, 1.17, 29.03], [-7.42, 10.17, 28.88], [-8.66, 1.93, 27.56], [-2.07, 0.06, 27.59], [-5.97, 0.82, 27.42], [-14.97, 9.76, 27.42], [-5.82, 8.73, 26.15], [-12.62, 10.53, 25.97], [-7.02, 2.47, 25.54], [-0.45, 0.61, 25.49], [-5.92, 10.64, 22.57], [-9.48, 1.67, 22.67], [-15.11, 9.63, 22.26], [-6.13, 0.75, 21.99], [-4.89, 8.86, 20.68], [-8.4, 0.06, 20.77], [-7.58, 10.05, 20.6], [-11.18, 0.96, 20.75], [-7.8, 2.23, 19.27], [-1.02, 0.32, 19.08], [-6.62, 8.35, 18.68], [-13.21, 10.36, 18.73], [-9.68, 7.48, 29.49], [-3.08, 5.63, 29.47], [-13.1, 8.37, 29.03], [-6.38, 6.57, 28.88], [-10.74, 9.13, 27.56], [-4.15, 7.27, 27.59], [-8.05, 8.03, 27.42], [-13.93, 6.16, 27.42], [-4.78, 5.13, 26.15], [-11.58, 6.92, 25.97], [-9.1, 9.67, 25.54], [-2.53, 7.81, 25.49], [-5.01, 6.96, 22.65], [-11.55, 8.91, 22.57], [-14.05, 6.2, 22.2], [-8.26, 7.94, 22.01], [-3.81, 5.47, 20.65], [-10.51, 7.25, 20.76], [-6.61, 6.43, 20.61], [-13.27, 8.33, 20.59], [-9.85, 9.43, 19.26], [-3.12, 7.58, 18.85], [-5.5, 4.8, 18.7], [-12.13, 6.96, 18.48], [-8.64, 3.88, 29.49], [-2.04, 2.03, 29.47], [-12.07, 4.77, 29.03], [-5.34, 2.97, 28.88], [-9.7, 5.53, 27.56], [-3.11, 3.66, 27.59], [-7.01, 4.43, 27.42], [-12.89, 2.56, 27.42], [-3.75, 1.53, 26.15], [-10.54, 3.32, 25.97], [-8.06, 6.07, 25.54], [-1.49, 4.21, 25.49], [-3.9, 3.48, 22.6], [-10.57, 5.29, 22.59], [-13.02, 2.65, 22.0], [-7.27, 4.33, 22.06], [-2.93, 1.81, 20.64], [-9.49, 3.63, 20.78], [-5.57, 2.93, 20.61], [-12.26, 5.02, 20.51], [-8.9, 5.72, 19.26], [-2.0, 3.98, 18.91], [-4.53, 1.12, 18.5], [-11.22, 3.01, 18.9]], "relaxed_positions_A": [[-7.8, 0.9, 6.51], [-9.36, 0.0, 8.7], [-9.36, 1.8, 9.89], [-7.8, 0.9, 11.18], [-12.48, 10.8, 12.5], [-9.36, 1.79, 13.84], [-7.78, 0.9, 15.13], [-9.36, -0.02, 16.26], [-9.35, 3.6, 6.51], [-10.92, 2.7, 8.7], [-10.92, 4.5, 9.89], [-9.36, 3.6, 11.18], [-10.91, 2.7, 12.5], [-10.91, 4.5, 13.84], [-9.33, 3.62, 15.13], [-10.91, 2.72, 16.24], [-10.91, 6.3, 6.51], [-12.48, 5.41, 8.7], [-12.48, 7.2, 9.89], [-10.92, 6.3, 11.18], [-12.47, 5.4, 12.5], [-12.47, 7.21, 13.84], [-10.91, 6.29, 15.14], [-12.48, 5.39, 16.27], [-12.47, 9.0, 6.51], [-14.04, 8.11, 8.7], [-14.04, 9.9, 9.89], [-12.47, 9.0, 11.18], [-14.04, 8.1, 12.51], [-14.03, 9.9, 13.85], [-12.49, 8.98, 15.15], [-14.07, 8.07, 16.33], [-4.68, 0.9, 6.51], [-6.24, 0.0, 8.7], [-6.24, 1.8, 9.89], [-4.68, 0.9, 11.18], [-9.36, 10.8, 12.5], [-6.24, 1.8, 13.84], [-4.68, 0.89, 15.12], [-9.34, 10.83, 16.36], [-6.24, 3.6, 6.51], [-7.8, 2.7, 8.7], [-7.8, 4.5, 9.89], [-6.24, 3.6, 11.18], [-7.8, 2.7, 12.5], [-7.8, 4.49, 13.83], [-6.27, 3.58, 15.11], [-7.81, 2.67, 16.33], [-7.8, 6.3, 6.51], [-9.36, 5.41, 8.7], [-9.36, 7.2, 9.89], [-7.8, 6.3, 11.18], [-9.36, 5.41, 12.5], [-9.37, 7.2, 13.85], [-7.81, 6.3, 15.12], [-9.32, 5.42, 16.33], [-9.35, 9.0, 6.51], [-10.92, 8.11, 8.7], [-10.92, 9.9, 9.89], [-9.36, 9.0, 11.18], [-10.92, 8.1, 12.5], [-10.91, 9.9, 13.85], [-9.35, 9.03, 15.15], [-10.9, 8.09, 16.29], [-1.56, 0.9, 6.51], [-3.12, 0.0, 8.7], [-3.12, 1.8, 9.89], [-1.56, 0.9, 11.18], [-6.24, 10.8, 12.5], [-3.11, 1.8, 13.84], [-1.57, 0.92, 15.15], [-6.24, 10.8, 16.29], [-3.12, 3.6, 6.51], [-4.68, 2.7, 8.7], [-4.68, 4.5, 9.89], [-3.12, 3.6, 11.18], [-4.68, 2.7, 12.5], [-4.68, 4.51, 13.83], [-3.11, 3.62, 15.12], [-4.68, 2.72, 16.23], [-4.68, 6.3, 6.51], [-6.24, 5.41, 8.7], [-6.24, 7.2, 9.89], [-4.68, 6.3, 11.18], [-6.24, 5.4, 12.49], [-6.24, 7.21, 13.84], [-4.67, 6.31, 15.13], [-6.24, 5.38, 16.25], [-6.24, 9.0, 6.51], [-7.8, 8.11, 8.7], [-7.8, 9.9, 9.89], [-6.24, 9.0, 11.18], [-7.8, 8.1, 12.5], [-7.8, 9.91, 13.84], [-6.24, 9.0, 15.12], [-7.79, 8.11, 16.29], [-10.91, 0.9, 6.51], [-0.0, 0.0, 8.7], [-12.48, 1.8, 9.89], [-10.92, 0.9, 11.18], [-15.59, 10.8, 12.5], [-12.48, 1.79, 13.84], [-10.94, 0.89, 15.14], [-0.05, 0.01, 16.33], [-12.47, 3.6, 6.51], [-1.56, 2.7, 8.7], [-1.56, 4.5, 9.89], [-12.47, 3.6, 11.18], [-1.56, 2.7, 12.5], [-1.57, 4.5, 13.84], [-12.49, 3.59, 15.1], [-1.57, 2.76, 16.3], [-14.03, 6.3, 6.51], [-3.12, 5.41, 8.7], [-3.12, 7.2, 9.89], [-14.03, 6.3, 11.18], [-3.12, 5.41, 12.5], [-3.12, 7.21, 13.85], [-14.04, 6.29, 15.13], [-3.13, 5.39, 16.34], [-3.12, 9.0, 6.51], [-4.68, 8.11, 8.7], [-4.68, 9.9, 9.89], [-3.12, 9.0, 11.18], [-4.68, 8.1, 12.51], [-4.67, 9.9, 13.86], [-3.13, 9.01, 15.15], [-4.67, 8.09, 16.34], [-7.42, 0.25, 29.65], [-3.93, 9.2, 29.63], [-10.84, 1.14, 29.19], [-7.23, 10.14, 29.04], [-8.48, 1.9, 27.72], [-1.89, 0.04, 27.75], [-5.79, 0.8, 27.58], [-14.79, 9.73, 27.58], [-5.64, 8.7, 26.31], [-12.43, 10.5, 26.13], [-6.84, 2.44, 25.7], [-0.27, 0.58, 25.65], [-5.85, 10.58, 22.79], [-9.36, 1.64, 22.79], [-15.04, 9.61, 22.26], [-6.07, 0.7, 22.15], [-4.93, 8.89, 20.79], [-8.33, 0.01, 20.89], [-7.49, 9.98, 20.84], [-11.07, 1.02, 20.84], [-7.72, 2.15, 19.35], [-0.88, 0.25, 19.21], [-6.57, 8.36, 18.72], [-13.14, 10.34, 18.82], [-9.5, 7.46, 29.65], [-2.89, 5.6, 29.63], [-12.92, 8.34, 29.19], [-6.19, 6.54, 29.04], [-10.56, 9.1, 27.72], [-3.97, 7.24, 27.75], [-7.86, 8.0, 27.58], [-13.75, 6.13, 27.58], [-4.6, 5.1, 26.31], [-11.39, 6.9, 26.13], [-8.91, 9.64, 25.7], [-2.35, 7.78, 25.65], [-4.91, 6.9, 22.68], [-11.45, 8.84, 22.71], [-13.99, 6.13, 22.12], [-8.2, 7.82, 22.18], [-3.81, 5.3, 20.68], [-10.45, 7.16, 20.88], [-6.55, 6.37, 20.67], [-13.1, 8.34, 20.67], [-9.73, 9.38, 19.43], [-3.06, 7.53, 18.96], [-5.44, 4.72, 18.71], [-12.04, 6.94, 18.58], [-8.46, 3.85, 29.65], [-1.85, 2.0, 29.63], [-11.88, 4.74, 29.19], [-5.16, 2.94, 29.04], [-9.52, 5.5, 27.72], [-2.93, 3.64, 27.75], [-6.82, 4.4, 27.58], [-12.71, 2.53, 27.58], [-3.56, 1.5, 26.31], [-10.35, 3.3, 26.13], [-7.88, 6.04, 25.7], [-1.31, 4.18, 25.65], [-3.84, 3.39, 22.67], [-10.51, 5.2, 22.7], [-12.99, 2.56, 22.13], [-7.19, 4.28, 22.12], [-2.91, 1.64, 20.75], [-9.41, 3.57, 20.85], [-5.52, 2.84, 20.67], [-12.08, 4.84, 20.57], [-8.82, 5.68, 19.34], [-1.92, 3.81, 19.07], [-4.5, 1.12, 18.53], [-11.1, 2.94, 18.9]], "largest_force_eV_per_A": 0.078}, "notes_on_the_results": {"warnings": ["TaIrTe₄ has few states at its Fermi level, which its faces, strain or doping can therefore move, and it's calculated without spin–orbit coupling."]}, "run_times": ["structure search with the learned potential PET-MAD and D3 (200 atoms): 409 s on 16 vCPUs (AMD EPYC).", "r²SCAN+rVV10 relaxation of a slab in our DFT code, 5 runs (72 to 200 atoms): 77 to 2,110 s each on 16 vCPUs (AMD EPYC).", "r²SCAN+rVV10 single point of a slab in our DFT code, 2 runs (200 atoms): 732 to 745 s each on 60 vCPUs (Intel Xeon).", "r²SCAN+rVV10 single point of a slab in our DFT code, 3 runs (72 to 128 atoms): 168 to 309 s each on 16 vCPUs (AMD EPYC)."]}